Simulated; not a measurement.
{"formula": "SrCaCr2O8", "space_group": "I-4m2", "property": "elastic stiffness", "method": {"name": "r²SCAN, from the stresses under strains of about 1% with the atoms relaxed, at 0 K", "program": "dft", "known_error": "In our tests of r²SCAN on semiconductors and insulators without moments, the bulk modulus was typically 6% from the measured one (167 crystals), and the shear modulus 4%, mostly too high (57)."}, "notes": ["The constants are the independent ones, in Voigt's notation, with x along a and y in the plane of a and b.", "The first three moduli are a polycrystal's, as Hill's means of Reuss's and Voigt's bounds, and they give the sound speeds and the Debye temperature. The hydrostatic bulk modulus is a single crystal's, in the limit of zero pressure. The minimum conductivity is Cahill's estimate of what vibrations alone would carry in the same solid fully disordered, at high temperature, and isn't the crystal's.", "An elastically stable crystal can still have unstable vibrations.", "The remaining notes are on the crystal's structure and ground state.", "In a chromate or an alkali metal's vanadate, the gap in r²SCAN can be too wide, as four were by 15 to 23% in our tests."], "caution": "Some of these results are doubtful; see the notes after them.", "values": {"bulk_modulus_GPa": 72.0, "shear_modulus_GPa": 24.9, "young_modulus_GPa": 67.0, "poisson_ratio": 0.34, "elastically_stable": true, "elastic_constants_GPa": {"C11": 135, "C12": 19.0, "C13": 42.5, "C33": 185, "C44": 29.7, "C66": 3.8}, "density_g_per_cm3": 3.42, "hydrostatic_bulk_modulus_GPa": 70.4, "bulk_modulus_bounds_GPa": [70.4, 73.7], "shear_modulus_bounds_GPa": [13.8, 36.1], "universal_anisotropy_index": 8.2, "bulk_over_shear_modulus": 2.89, "young_moduli_along_x_y_z_GPa": [125, 125, 161], "linear_compressibilities_along_x_y_z_per_TPa": [5.72, 5.72, 2.78], "longitudinal_sound_speed_km_per_s": 5.55, "transverse_sound_speed_km_per_s": 2.7, "mean_sound_speed_km_per_s": 3.03, "debye_temperature_K": 370, "minimum_lattice_thermal_conductivity_W_per_m_K": 1.0}, "structure": {"cell": {"a": 7.393, "c": 6.391}, "sites": [["Sr", "2a", 0, 0, 0], ["Ca", "2c", 0, 0.5, 0.25], ["Cr", "2b", 0, 0, 0.5], ["Cr", "2d", 0, 0.5, 0.75], ["O", "8i", 0.1786, 0, 0.653], ["O", "8i", 0.3262, 0, 0.0911]], "relaxed_in": "r²SCAN", "starting_structure": "a calculated one from the Alexandria database"}, "ground_state": {"method": "r²SCAN", "program": "dft", "energy_above_hull_meV_per_atom": 16, "magnetic_order": "none"}, "notes_on_the_results": {"notes": ["The crystal is so anisotropic that its polycrystal's shear modulus, and what follows from that, is only a rough guide."]}, "run_times": {"this_property": ["r²SCAN relaxation in a fixed cell for the elastic constants, 4 runs (12 atoms, 5×5×5 k-mesh): from 9 s (4 steps) to 18 s (5 steps) on 16 vCPUs (AMD EPYC), summing to 55 s."]}}